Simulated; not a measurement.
{"formula": "C4H8N2O", "space_group": "P2_1/c", "property": "orbital make-up of the electronic states", "method": {"name": "r²SCAN+rVV10, with Löwdin's projections of the states", "program": "our DFT code", "known_error": "In our tests on 61 crystals, our DFT code and VASP agreed within 0.05 eV on a centre and 1 point on a share nine times in ten, but another choice of orbitals often changes a share by 10 to 60% of itself, and typically moves a centre by 0.1 eV, or by 0.3 for an early metal's d and 0.7 for a metal's p."}, "notes": ["Our DFT code projects the states on free atoms' orbitals, made orthogonal by Löwdin's method, and our own script averages over energy, so counts and shares are approximate.", "A shell's centre is the mean energy of the middle 80% of its filled states, over all its element's atoms, and its marks are the means around their 10% and 90% points. Its count includes its share of the bonds, so a formally empty shell has one too.", "Energies are from the valence-band top, and states are counted down to −12 eV. A shell may have gaps between its marks, so its centre is a mean and needn't be a level. Weight in a distant band can pull a mark far out, and the centre too.", "The shares of the highest filled and the lowest empty state are means over any states that are degenerate with them. Those within 0.3 eV can differ, since a flatter band nearby can outweigh that state.", "The rest of the states lies in shells that aren't named, such as most elements' outer s, or in no orbital, as between the atoms.", "The remaining notes are on the crystal's structure and ground state.", "In a crystal of molecules, the gap in r²SCAN+rVV10 was typically 35 to 45% narrower than by G₀W₀ in our tests."], "caution": "Some of these results are doubtful; see the notes after them.", "structure": {"cell": {"a": 7.074, "b": 9.289, "c": 7.774, "beta": 115.51}, "sites": [["C", "4e", 0.199, 0.0197, 0.2523], ["C", "4e", 0.238, 0.6121, 0.0432], ["C", "4e", 0.287, 0.1361, 0.5717], ["C", "4e", 0.2957, 0.0751, 0.7593], ["H", "4e", 0.0651, 0.088, 0.1673], ["H", "4e", 0.1722, 0.2227, 0.5146], ["H", "4e", 0.1746, 0.5882, 0.6915], ["H", "4e", 0.1577, 0.1078, 0.7788], ["H", "4e", 0.3391, 0.0652, 0.2462], ["H", "4e", 0.2616, 0.6514, 0.312], ["H", "4e", 0.4398, 0.1767, 0.5889], ["H", "4e", 0.4361, 0.1107, 0.882], ["O", "4e", 0.2038, 0.7351, 0.9742], ["N", "4e", 0.2248, 0.0119, 0.4461], ["N", "4e", 0.2973, 0.58, 0.2306]], "relaxed_in": "r²SCAN+rVV10", "starting_structure": "a measured one from the Crystallography Open Database"}, "values": {"filled_shells": {"C 2p": {"electrons_per_atom": 2.7, "centre_eV": -5.66, "lower_mark_eV": -8.9, "upper_mark_eV": -3.8}, "H 1s": {"electrons_per_atom": 0.7, "centre_eV": -5.75, "lower_mark_eV": -9.8, "upper_mark_eV": -2.3}, "O 2p": {"electrons_per_atom": 4.7, "centre_eV": -3.22, "lower_mark_eV": -7.1, "upper_mark_eV": -1.2}, "N 2p": {"electrons_per_atom": 3.5, "centre_eV": -4.91, "lower_mark_eV": -10.0, "upper_mark_eV": -0.3}}, "shares_within_0.3_eV_of_the_valence_band_top_percent": {"N 2p": 71, "H 1s": 17, "C 2p": 7, "O 2p": 2, "the rest": 2}, "shares_within_0.3_eV_of_the_conduction_band_bottom_percent": {"C 2p": 41, "H 1s": 20, "N 2p": 11, "O 2p": 10, "the rest": 18}, "shares_of_the_highest_filled_state_percent": {"N 2p": 68, "H 1s": 17, "C 2p": 8, "O 2p": 4, "the rest": 2}, "shares_of_the_lowest_empty_state_percent": {"C 2p": 47, "H 1s": 18, "O 2p": 12, "N 2p": 12, "the rest": 11}}, "ground_state": {"method": "r²SCAN+rVV10", "program": "our DFT code", "energy_above_hull_meV_per_atom": 118, "magnetic_order": "none"}, "notes_on_the_results": {"notes": ["What a shell has below the lowest energy that is counted, as in the 2s bands of N, O and F, is left out, so its count can be short. That limit may run through a band here, so the marks and centres of N 2p may depend on it.", "The remaining notes are on the crystal's structure and ground state.", "Its volume ends 8% smaller and its cell's a ends 7% shorter than in the measured structure from which it began. The calculation leaves out thermal and zero-point expansion.", "Another structure of this formula, a measured one (COD 2218069) in space group Pnma, made of separate C₄H₈ON₂ molecules whose atoms are bonded differently, lies 31 meV per atom below the crystal."]}, "run_times": {"this_property": ["Our DFT code, r²SCAN+rVV10 single point with density of states (60 atoms, 48 k-points, 432-point k-mesh for the density of states): 63 s on 16 vCPUs (AMD EPYC)."]}}